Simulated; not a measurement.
{"formula": "NiSi", "space_group": "Pnma", "property": "the elastic constants, and the bulk, shear and Young's moduli", "method": {"name": "small strains, starting from the crystal as relaxed in PBE+D3", "program": "our DFT code", "run_in": "PBE+D3", "as_run": ["Our DFT code strained the relaxed crystal, in PBE+D3."], "in_general": "The cell is strained slightly along each independent direction, its atoms are relaxed, and the elastic constants are read from the stresses, in the ground state's own method and magnetic order. The moduli are Hill's means for a dense polycrystal at 0 K. They say how a perfect crystal gives at first, and nothing of when it yields or breaks. Our DFT code, VASP or ABINIT gives the forces and stresses, and our own scripts fit the constants to them. Outside our DFT code they also relax the atoms, and they correct VASP's stress for its cutoff."}, "notes": ["Our DFT code strained the relaxed crystal, in PBE+D3."], "caution": "Some of these results are doubtful; see the notes after them.", "values": {"bulk_modulus_in_GPa": 176, "shear_modulus_in_GPa": 86, "Young's_modulus_in_GPa": 221}, "structure": {"cell": {"a": 5.104, "b": 3.349, "c": 5.522}, "sites": [["Ni", "4c", 0.0097, 0.25, 0.1867], ["Si", "4c", 0.1774, 0.25, 0.5858]], "relaxed_in": "PBE+D3", "starting_structure": "a measured one from the Crystallography Open Database"}, "notes_on_the_results": {"notes": ["Elastic constants in GPa (atoms relaxed under strains of about 2%, x along a and y in the plane of a and b): C₁₁ = 286, C₁₂ = 174, C₁₃ = 90.0, C₂₂ = 235, C₂₃ = 159, C₃₃ = 242, C₄₄ = 119, C₅₅ = 141, C₆₆ = 142.", "A polycrystal, by Hill's mean: bulk modulus 176 GPa, shear modulus 85.6 GPa, Young's modulus 221 GPa, Poisson's ratio 0.29. The crystal is so anisotropic that the mean is only a rough guide, since Reuss's and Voigt's bounds put the shear modulus between 68.4 and 103 GPa."]}, "run_times": {"this_calculation": ["Our DFT code, PBE+D3 relaxation in a fixed cell for the elastic constants, 6 runs (8 atoms, 3,120 k-points): from 44 s (5 steps) to 87 s (4 steps) on 16 vCPUs, summing to 6.1 min."]}}